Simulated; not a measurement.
{"formula": "Li8Mn2Pa2O11", "space_group": "P1", "property": "magnetic ground state among collinear orders", "method": {"name": "r²SCAN+U (U = 1.7 eV on Mn)", "program": "dft", "known_error": "On oxides and halides with a U in our tests, it told rightly whether a magnet has a net moment or is an antiferromagnet in 158 of 184, missed measured ordered moments by 0.3 μB on average, and gave an order to 10 of 11 that really have none."}, "notes": ["The moments are spins alone, and a site's is that within a sphere whose radius is about 0.4 of its atom's shortest bond.", "A label such as Mn1 counts that element's sites, in the structure's order.", "The values with spin–orbit coupling rest on a further run, with no atom moved and the spins started along c. All the others leave it out.", "Few compounds of Pa have been made, so a missing competing phase is likelier than usual.", "In our tests on oxides of divalent Mn or Ni, the gap in r²SCAN with a U was mostly too narrow, by up to 1.8 eV."], "caution": "Some of these results are doubtful; see the notes after them.", "structure": {"cell": {"a": 5.168, "b": 5.59, "c": 9.254, "alpha": 94.81, "beta": 104.02, "gamma": 97.01}, "sites": [["Li", "1a", 0, 0, 0], ["Li", "1a", -0.0286, 0.4544, 0.5284], ["Li", "1a", 0.4223, 0.6643, 0.4683], ["Li", "1a", 0.4808, 0.8353, 0.046], ["Li", "1a", 0.4813, 0.2487, 0.9118], ["Li", "1a", 0.4943, 0.1492, 0.2744], ["Li", "1a", 0.4879, 0.6653, 0.7848], ["Li", "1a", 0.5166, 0.2915, 0.5939], ["Mn", "1a", -0.0171, 0.4914, 0.8334], ["Mn", "1a", 0.0092, 0.0309, 0.3265], ["Pa", "1a", 0.0055, 0.504, 0.1722], ["Pa", "1a", 0.9715, 0.974, 0.6577], ["O", "1a", 0.0892, 0.7693, 0.4668], ["O", "1a", 0.2059, 0.3531, 0.0284], ["O", "1a", 0.2227, 0.8511, 0.8544], ["O", "1a", 0.2232, 0.3369, 0.698], ["O", "1a", 0.2425, 0.8495, 0.1901], ["O", "1a", 0.2642, 0.3555, 0.3544], ["O", "1a", 0.7089, 0.6242, 0.6374], ["O", "1a", 0.7478, 0.1316, 0.467], ["O", "1a", 0.7337, 0.133, 0.7834], ["O", "1a", 0.7359, 0.6156, 0.9822], ["O", "1a", 0.7551, 0.1463, 0.1417]], "relaxed_in": "r²SCAN+U (U = 1.7 eV on Mn)", "starting_structure": "a calculated one from the Open Quantum Materials Database"}, "values": {"magnetic_order": "ferrimagnetic", "kind_of_order_is_decided_in_this_method": true, "net_moment_μB_per_formula_unit": 0.0, "site_moments_μB": {"Mn1": 4.17, "Mn2": -4.0, "O1": -0.04, "O2": 0.03, "O3": 0.03, "O4": 0.04, "O5": -0.03, "O6": -0.05, "O7": 0.03, "O8": -0.05, "O9": 0.03, "O10": 0.03, "O11": -0.03}, "with_spin_orbit": {"sizes_of_spin_moments_μB": {"Mn": {"from": 4.0, "to": 4.17}}}, "without_it_on_the_same_k_points": {"sizes_of_spin_moments_μB": {"Mn": {"from": 4.0, "to": 4.17}}}, "list_of_orders": [{"order": "spins opposed in all of the Mn1–Mn1 pairs at 5.17 Å, all of the Mn1–Mn2 pairs at 5.20 Å, all at 5.22 Å and none at 5.41 Å", "energy_meV_per_magnetic_atom": -2.0}, {"order": "spins opposed in all of the Mn1–Mn1 pairs at 5.17 Å, all of the Mn1–Mn2 pairs at 5.20 Å, all at 5.22 Å and all at 5.41 Å", "energy_meV_per_magnetic_atom": -2.0}, {"order": "spins opposed in none of the Mn1–Mn1 pairs at 5.17 Å, all of the Mn1–Mn2 pairs at 5.20 Å, all at 5.22 Å and none at 5.41 Å", "energy_meV_per_magnetic_atom": -1.8}, {"order": "the ground state's order (spins opposed in none of the Mn1–Mn1 pairs at 5.17 Å, all of the Mn1–Mn2 pairs at 5.20 Å, all at 5.22 Å and all at 5.41 Å)", "energy_meV_per_magnetic_atom": -1.7}, {"order": "parallel spins", "energy_meV_per_magnetic_atom": 0}]}, "ground_state": {"method": "r²SCAN+U", "program": "dft", "energy_above_hull_meV_per_atom": 68}, "notes_on_the_results": {"notes": ["By their coarse meshes of k-points, the list's energies can be several meV off.", "Spins are parallel out to 5.17 Å, and opposed in all of the Mn1–Mn2 pairs at 5.20 Å and in all at 5.22 Å.", "No state is clearly lower than this one, of those found from 16 collinear starts. The list's distances and energies, per Mn, are from rougher runs with fewer k-points, on the structure relaxed from parallel spins. With the full k-points, and relaxed only where that promised a gain, this state lies 1.7 meV per Mn below parallel spins. Relaxing this order promised next to no gain, so its structure is the one to which the parallel start relaxed. The list leaves out further states, from −1.7 up."]}}